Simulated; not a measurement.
{"formula": "In2Se3", "space_group": "P-3m1", "property": "core-level binding energy in X-ray photoemission", "of": {"line": "Se 3d5/2"}, "method": {"name": "HSE06 without the valence electrons' spin–orbit coupling, with a core electron taken out of one atom in a supercell of 45 atoms, and the valence electrons relaxed (ΔSCF)", "program": "dft", "known_error": "In our tests without moments, this calculation in HSE06 put 15 measured lines of elements past Ti too low by 0.4 to 2.8 eV, so only differences between one element's crystals should be set against measurements."}, "notes": ["The hole leaves the supercell charged. The DFT code adds 0.22 eV for its periodic images, with the electrons' permittivity of 7.1 to 9.7 that it gives in r²SCAN.", "Counted from the valence band's top, an energy tells as much of that top as of the atom's charge, and a spectrum that is counted from the Fermi level would lie higher.", "The sites of Se are numbered as the structure lists them, and a value without a site is the mean over its atoms.", "The energies are the calculation's own, with no measured line to set their scale. In the supercell, the DFT code's search for a lower state of the electrons was off. Satellites, vibrations and surfaces are left out.", "The remaining notes are on the crystal's structure and ground state.", "A real form can lie above another if it is made at high pressure or temperature. DFT can also misrank two forms, as r²SCAN puts rutile above anatase, and hcp Co above bcc."], "caution": "The crystal's structure or ground state is in some doubt; see the notes after the results.", "values": {"binding_energy_from_the_valence_band_top_eV": 52.1, "binding_energy_from_the_valence_band_top_by_site_eV": {"Se1": 52.2, "Se2": 52.04}, "counted_from": "the valence band's top"}, "structure": {"cell": {"a": 3.955, "c": 9.547}, "sites": [["In", "2d", "1/3", "2/3", 0.1947], ["Se", "1a", 0, 0, 0], ["Se", "2d", "1/3", "2/3", 0.6661]], "relaxed_in": "r²SCAN+rVV10", "starting_structure": "a calculated one from the Materials Project"}, "ground_state": {"method": "r²SCAN+rVV10", "program": "dft", "energy_above_hull_meV_per_atom": 20, "magnetic_order": "none"}, "notes_on_the_results": {"notes": ["The same calculation in plain r²SCAN gives a mean of 53.31 eV. Part of that difference is the core's own, and alike in all of the element's crystals.", "The remaining notes are on the crystal's structure and ground state.", "The crystal lies 20 meV per atom above another structure of this formula, one built by analogy with a form of In₂S₃, in space group I4_1/amd.", "In r²SCAN+rVV10, a gap as narrow as this crystal's is often half the real one, or less."]}, "run_times": {"this_property": ["HSE06 single point (5 atoms, 81 k-points): 11 s on 16 vCPUs (AMD EPYC).", "r²SCAN DFPT permittivity and Born charges with their ground state (5 atoms, 243 k-points, 243-point k-mesh for the density and further k-points of its own for the field's response): 25 s on 16 vCPUs (AMD EPYC).", "pydefect, image-charge correction: 2 s on 4 vCPUs (AMD EPYC).", "HSE06 ΔSCF core-level binding energy from a ground state and a spin-polarised core-hole run, 2 runs (45 atoms, 9 k-points): 13 to 14 min each on 32 vCPUs (AMD EPYC).", "r²SCAN+rVV10 single point (5 atoms, 81 k-points): 6 s on 4 vCPUs (AMD EPYC).", "r²SCAN single point (5 atoms, 81 k-points): 6 s on 4 vCPUs (AMD EPYC).", "r²SCAN ΔSCF core-level binding energy from a ground state and a spin-polarised core-hole run, 2 runs (45 atoms, 9 k-points): 48 to 79 s each on 16 vCPUs (AMD EPYC).", "Together these used 16 vCPU-hours."]}}